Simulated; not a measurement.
{"formula": "KZnB3O6", "space_group": "P-1", "property": "electric field gradients and quadrupole couplings", "method": {"name": "r²SCAN", "program": "dft", "known_error": "In our tests on 74 crystals, 83 quadrupole couplings of various elements lay typically 10% from the measured ones, and within 25% four times in five, though small ones can be far off."}, "notes": ["The gradients are for atoms at rest. Vzz is the tensor's principal value of largest size. A coupling is the size of eQVzz/h, for the isotope's tabulated quadrupole moment Q (Stone, IAEA, INDC(NDS)-0833, 2021). A site's number counts its element's sites in the structure's order.", "The remaining notes are on the crystal's structure and ground state.", "The gap in r²SCAN is typically 20 to 30% too narrow, by our tests."], "caution": "Some of these results are doubtful; see the notes after them.", "values": {"sites": {"K": {"Vzz_1e21_V_per_m2": 2.4, "asymmetry": 0.99, "isotope": "39K", "quadrupole_coupling_size_MHz": 3.5, "highest_NQR_line_MHz": 2.01}, "Zn": {"Vzz_1e21_V_per_m2": 6.93, "asymmetry": 0.38, "isotope": "67Zn", "quadrupole_coupling_size_MHz": 20.5, "highest_NQR_line_MHz": 5.97}, "B1": {"Vzz_1e21_V_per_m2": 2.58, "asymmetry": 0.31, "Vzz_axis": "at 89° to its shortest bond (to O)", "isotope": "11B", "quadrupole_coupling_size_MHz": 2.53, "highest_NQR_line_MHz": 1.29}, "B2": {"Vzz_1e21_V_per_m2": 2.5, "asymmetry": 0.52, "Vzz_axis": "at 88° to its shortest bond (to O)", "isotope": "11B", "quadrupole_coupling_size_MHz": 2.45, "highest_NQR_line_MHz": 1.28}, "B3": {"Vzz_1e21_V_per_m2": 0.36, "asymmetry": 0.07, "Vzz_axis": "at 84° to its shortest bond (to O)", "isotope": "11B", "quadrupole_coupling_size_MHz": 0.356, "highest_NQR_line_MHz": 0.178}, "O1": {"Vzz_1e21_V_per_m2": -5.46, "asymmetry": 0.98, "isotope": "17O", "quadrupole_coupling_size_MHz": 3.38, "highest_NQR_line_MHz": 0.896}, "O2": {"Vzz_1e21_V_per_m2": 7.72, "asymmetry": 0.43, "isotope": "17O", "quadrupole_coupling_size_MHz": 4.78, "highest_NQR_line_MHz": 1.39}, "O3": {"Vzz_1e21_V_per_m2": 6.54, "asymmetry": 0.89, "isotope": "17O", "quadrupole_coupling_size_MHz": 4.05, "highest_NQR_line_MHz": 1.09}, "O4": {"Vzz_1e21_V_per_m2": 8.27, "asymmetry": 0.23, "isotope": "17O", "quadrupole_coupling_size_MHz": 5.12, "highest_NQR_line_MHz": 1.52}, "O5": {"Vzz_1e21_V_per_m2": -9.03, "asymmetry": 0.05, "isotope": "17O", "quadrupole_coupling_size_MHz": 5.59, "highest_NQR_line_MHz": 1.68}, "O6": {"Vzz_1e21_V_per_m2": 8.31, "asymmetry": 0.08, "isotope": "17O", "quadrupole_coupling_size_MHz": 5.14, "highest_NQR_line_MHz": 1.54}}}, "structure": {"cell": {"a": 6.737, "b": 6.927, "c": 7.058, "alpha": 63.16, "beta": 72.05, "gamma": 68.97}, "sites": [["K", "2i", 0.2413, 0.2049, 0.4212], ["Zn", "2i", 0.1733, 0.8522, 0.1284], ["B", "2i", 0.2033, 0.3165, 0.8331], ["B", "2i", 0.2555, 0.6805, 0.5662], ["B", "2i", 0.4039, 0.5055, 0.9057], ["O", "2i", 0.1292, 0.1389, 0.8815], ["O", "2i", 0.1761, 0.4931, 0.6342], ["O", "2i", 0.2198, 0.8513, 0.3798], ["O", "2i", 0.3032, 0.3276, 0.9675], ["O", "2i", 0.3585, 0.5832, 0.0841], ["O", "2i", 0.3617, 0.6862, 0.7013]], "relaxed_in": "r²SCAN", "starting_structure": "a measured one from the Crystallography Open Database"}, "ground_state": {"method": "r²SCAN", "program": "dft", "energy_above_hull_meV_per_atom": 6, "magnetic_order": "none"}, "notes_on_the_results": {"notes": ["By Löwdin's projections, B1's p orbital along the axis of Vzz holds 0.53 electrons, and the two across it 0.62 each on average; B2's p orbital along the axis of Vzz holds 0.55 electrons, and the two across it 0.62 each on average; B3's p orbital along the axis of Vzz holds 0.57 electrons, and the two across it 0.58 each on average. These counts move charge from anions to cations, so they compare only between sites with like neighbours, and to about 0.03 electron. In our tests an imbalance of under 0.2 electron followed the gradient poorly.", "Where the asymmetry is near 1, Vzz's sign and axis say little."]}, "run_times": {"this_property": ["r²SCAN single point with electric field gradients (22 atoms, 150 k-points): 12 s on 16 vCPUs (AMD EPYC).", "r²SCAN single point (22 atoms, 150 k-points): 16 s on 16 vCPUs (AMD EPYC).", "Together these used 7.5 vCPU-minutes."]}}